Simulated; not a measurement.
{"title": "SiHCl₃(g) → SiHCl₂* + Cl*, at the two atoms of one dimer (bare Si and bare Si) on otherwise H-covered Si₀.₂₅Ge₀.₇₅(001)-2×1", "sort": "dissociative adsorption", "process": "epitaxy on Si₀.₂₅Ge₀.₇₅ from the vapour, or its doping, pretreatment or contamination", "equation": "SiHCl₃(g) → SiHCl₂* + Cl*", "surface": "H-covered Si₀.₂₅Ge₀.₇₅(001)-2×1: rows of dimers, eight to a cell. Each dangling bond bears H, except at the reacting site. The site is the two atoms of one dimer (Si and Si), which are bare. What it costs to uncover a site isn't counted. In the equation, * marks a group on the surface.", "molecules": ["trichlorosilane"], "series": [{"series": "dissociative adsorption, as the crystal changes (reaction: SiHCl₃(g) → SiHCl₂* + Cl*; face: (001)-2×1; cover of the other sites: H; site: the two atoms of one dimer)", "what_changes": "the crystal", "here": "Si₀.₂₅Ge₀.₇₅, at the two atoms of one dimer (bare Si and bare Si)"}, {"series": "dissociative adsorption, as the reaction changes (crystal: Si₀.₂₅Ge₀.₇₅; face: (001)-2×1; cover of the other sites: H; at the two atoms of one dimer (bare Si and bare Si))", "what_changes": "the reaction", "here": "SiHCl₃(g) → SiHCl₂* + Cl*"}, {"series": "dissociative adsorption, as the strain changes (reaction: SiHCl₃(g) → SiHCl₂* + Cl*; crystal: Si₀.₂₅Ge₀.₇₅; face: (001)-2×1; cover of the other sites: H; at the two atoms of one dimer (bare Si and bare Si))", "what_changes": "the strain", "here": "none"}], "method": {"slab": "The slab has 7 atomic layers, and was built at the weighted mean of the r²SCAN+rVV10 lattice constants of Si and Ge. Its atoms are in one fixed random arrangement, apart from the site's, and other arrangements would give other values. Its lowest two layers are held, as is the underside's ending of H. The top's reconstruction and cover were chosen, and weren't tested against others. For this record DFT relaxed all but the 64 held atoms of the slab's 158 (Ge₈₃Si₂₉H₄₆), in a periodic cell of 15.84 by 15.84 Å at 90° (2.51 nm²) that is 27.5 Å high.", "dft": "Plane-wave PAW DFT in our DFT code, with a cutoff of 510 eV (around which the plane waves fade out), the single k-point (0.25, 0.25), Gaussian smearing of 0.02 eV and a dipole correction. Each gas is one molecule in a box, at the same cutoff. Structures were converged on r²SCAN+rVV10's own forces, to 0.03 eV/Å unless a doubt says otherwise, by our optimiser, in which a learned potential only chooses the next point. Each energy is then a single point with a search for lower electronic states, magnetic ones included. The values in HSE06-D3(BJ), rev-vdW-DF2 and RPBE are such single points on r²SCAN+rVV10's structures, and not those methods' own minima or saddles. RPBE has no dispersion term, so can put a state that dispersion binds, as it does a large adsorbed molecule, far too high.", "search": "Paths were searched with the potential PET-MAD (PET-MAD-S 1.6, learned from r²SCAN without spin), with D3(BJ) added. From 2 choices of reacting atoms it relaxed 112 poses with the bonds half made, tried to climb from 16 of them to saddles, and drove the bonds from 10 other starts, and found 8 paths, repeats included. 3 of the lowest paths were then tried in DFT. The record gives one that runs downhill from the gas if there is one, and otherwise the lowest, preferring those without side reactions. Each saddle has a negative curvature in DFT, and was followed down on both sides. A lower path, or another reaction altogether, may exist. Any barrier between the gas and the path's start wasn't searched for in DFT.", "clusters": "A value “on a cluster” is the slab's in HSE06-D3(BJ), plus the named method's less HSE06-D3(BJ)'s on H13Cl3Ge6Si4, which is cut from each structure around the reacting atoms, with H on its 12 cut bonds. A gas is its own cluster. Those runs are our DFT code's, all-electron and scalar-relativistic, with the functionals in x2c-TZVPPall with added diffuse functions, and with no counterpoise correction. Whatever the cluster leaves out, such as most of a molecule's binding by dispersion, stays the hybrid's. As a test of the cut, the change from r²SCAN+rVV10 to HSE06-D3(BJ) in the barrier differs by 0.05 eV between cluster and slab, or 20% of that value.", "zero_point_terms": "They are harmonic, from the vibrations of 11 atoms at and around the reacting bonds, with all the others held. Each is for r²SCAN+rVV10's own states, and needn't suit a method whose value is between others.", "warnings": "The optimiser's points go through the program's interface for dynamics, which can warn of a trajectory's energy whenever the search jumps to an unrelated structure. A real change of electronic state at a given structure shows against its single point, and is then listed as a doubt."}, "known_errors": ["This sort of step missed our check against measurements. Against 3 measured activation energies of hydrides' and HCl's sticking on Si(001) and Ge(001), with zero-point terms added and the lowest of our mechanisms for each, r²SCAN+rVV10 was off by 0.33 eV on average (98% of their mean size), and too low in each. On the same structures the error was 0.26 eV (77%) in HSE06-D3(BJ), 0.21 eV (62%) in rev-vdW-DF2, 0.19 eV (57%) in RPBE. An apparent activation energy of sticking is only a rough measure of the saddle's energy from the gas.", "In 94 random steps of this kind, a second search with two to four times the tries found a path more than 0.1 eV lower, or one with no barrier, in 6, where barriers averaged 1.0 eV. Six slower ones hadn't ended, and neither search can find a mechanism that wasn't among its routes.", "On our structures, mostly of non-metals, VASP's single points repeated 133 of r²SCAN+rVV10's barriers to 0.008 eV on average (1% of their mean size), and 159 reaction energies to 0.012 eV (1%). A finer k-mesh moved such values by under 0.01 eV on average (under 1%), and by 0.17 eV at most.", "Energies are electronic ones, extrapolated to no smearing, with no zero-point, thermal or entropy terms and no spin–orbit coupling. They hold for this slab and coverage, and the slab's size wasn't varied for this case."], "reacting_bonds": {"site_and_mechanism": "SiHCl₂ goes to a surface Si atom and Cl to the other", "bonds_to_form": ["Si159–Si12", "Cl160–Si11"], "bonds_to_break": ["Si159–Cl160"]}, "outcome": "One saddle was found on the path.", "values": [{"quantity": "barrier", "definition": "The energy of the saddle less that of the adsorbed complex. The path itself starts 0.05 eV above the latter, and no barrier between those two was calculated.", "eV": {"r²SCAN+rVV10": 0.23, "HSE06-D3(BJ)": 0.21, "rev-vdW-DF2": 0.24, "RPBE": 0.19, "ωB97M-V on a cluster": 0.25}, "agreement": "The slab's 3 methods with dispersion span 0.03 eV, or 13% of r²SCAN+rVV10's value.", "zero_point_term_to_add_eV": {"r²SCAN+rVV10": -0.01}}, {"quantity": "saddle's energy from the gas", "definition": "The energy of the saddle less that of the reactants apart. It's negative where the saddle lies below the gas's level.", "eV": {"r²SCAN+rVV10": -0.16, "HSE06-D3(BJ)": -0.35, "rev-vdW-DF2": -0.13, "RPBE": 0.46, "ωB97M-V on a cluster": -0.27}, "agreement": "The slab's 3 methods with dispersion agree on the sign, and span 0.22 eV, or 137% of r²SCAN+rVV10's value. RPBE, without dispersion, has the opposite sign to r²SCAN+rVV10.", "zero_point_term_to_add_eV": {"r²SCAN+rVV10": 0.0}}, {"quantity": "reverse barrier", "definition": "The energy of the saddle less that of the path's end.", "eV": {"r²SCAN+rVV10": 2.22, "HSE06-D3(BJ)": 2.24, "rev-vdW-DF2": 2.03, "RPBE": 1.95, "ωB97M-V on a cluster": 2.24}, "agreement": "The slab's 3 methods with dispersion span 0.21 eV, or 9% of r²SCAN+rVV10's value.", "zero_point_term_to_add_eV": {"r²SCAN+rVV10": -0.03}}, {"quantity": "largest rise", "definition": "Each method's own largest rise from one state to a later one, between the reactants and the products, among the states that it calculated. In r²SCAN+rVV10 it's from the adsorbed complex to the saddle.", "eV": {"r²SCAN+rVV10": 0.23, "HSE06-D3(BJ)": 0.21, "rev-vdW-DF2": 0.24, "RPBE": 0.46, "ωB97M-V on a cluster": 0.25}, "agreement": "The slab's 3 methods with dispersion span 0.03 eV, or 13% of r²SCAN+rVV10's value.", "zero_point_term_to_add_eV": {"r²SCAN+rVV10": -0.01}}, {"quantity": "adsorption energy", "definition": "The energy of the adsorbed complex less that of the reactants apart. It's negative where the gas binds, before it reacts. Only places near the reacting sites were searched.", "eV": {"r²SCAN+rVV10": -0.39, "HSE06-D3(BJ)": -0.56, "rev-vdW-DF2": -0.37, "RPBE": 0.27, "ωB97M-V on a cluster": -0.53}, "agreement": "The slab's 3 methods with dispersion agree on the sign, and span 0.19 eV, or 49% of r²SCAN+rVV10's value. RPBE, without dispersion, has the opposite sign to r²SCAN+rVV10.", "zero_point_term_to_add_eV": {"r²SCAN+rVV10": 0.01}}, {"quantity": "reaction energy", "definition": "The energy of the path's end less that of the reactants apart. It's negative where the step releases energy. The product is the minimum in which this path ends, and may not be the lowest.", "eV": {"r²SCAN+rVV10": -2.38, "HSE06-D3(BJ)": -2.59, "rev-vdW-DF2": -2.16, "RPBE": -1.49, "ωB97M-V on a cluster": -2.51}, "agreement": "The slab's 3 methods with dispersion agree on the sign, and span 0.43 eV, or 18% of r²SCAN+rVV10's value. RPBE, without dispersion, has the same sign as r²SCAN+rVV10.", "zero_point_term_to_add_eV": {"r²SCAN+rVV10": 0.02}}, {"quantity": "reaction energy to the lowest product found", "definition": "The same equation's energy, to the lowest product of a separate search over sites and conformers, which a learned potential proposed and DFT relaxed. No path to that product was calculated. This case's series take this value. Its route or site, before it relaxed: SiHCl₂ goes to a surface Si atom and Cl to the other. In it Si11 is bonded to Si159, Ge23, Ge27 and Si12; Si12 is bonded to Cl160, Ge24, Ge28 and Si11; Si159 is bonded to H163, Cl162, Cl161 and Si11; Cl160 is bonded to Si12.", "eV": {"r²SCAN+rVV10": -2.46, "HSE06-D3(BJ)": -2.69, "rev-vdW-DF2": -2.23, "RPBE": -1.47}, "agreement": "The slab's 3 methods with dispersion agree on the sign, and span 0.46 eV, or 19% of r²SCAN+rVV10's value. RPBE, without dispersion, has the same sign as r²SCAN+rVV10."}], "rate_constants": {"about": "log₁₀ of rates in s⁻¹ over one saddle at one site, by harmonic transition-state theory. Each takes its method's energies, and r²SCAN+rVV10's quantum vibrations of the atoms that the zero-point terms cover, with those under 50 cm⁻¹ raised to that. The spread is that of the methods with dispersion. It isn't the whole error, since tunnelling, other paths, anharmonic motion and the other atoms' entropy are left out. None is given where a barrier is too low for the theory, or from a molecule that the method binds by under 3kT. They haven't been checked against measurements, and aren't rates of growth or etching.", "tables": [{"of": "From the gas over the saddle. It's for a free site and an ideal gas at 1 Torr, and holds while adsorbed molecules mostly desorb again. None is given where they would mostly fill the site.", "rates": [{"celsius": 300, "log10_per_second": {"r²SCAN+rVV10": 1.8, "HSE06-D3(BJ)": 3.5, "rev-vdW-DF2": 1.6, "RPBE": -3.6, "ωB97M-V on a cluster": 2.8}, "spread_in_decades": 1.9}, {"celsius": 400, "log10_per_second": {"r²SCAN+rVV10": 1.7, "HSE06-D3(BJ)": 3.2, "rev-vdW-DF2": 1.5, "RPBE": -2.9, "ωB97M-V on a cluster": 2.6}, "spread_in_decades": 1.7}, {"celsius": 500, "log10_per_second": {"r²SCAN+rVV10": 1.7, "HSE06-D3(BJ)": 3.0, "rev-vdW-DF2": 1.5, "RPBE": -2.3, "ωB97M-V on a cluster": 2.4}, "spread_in_decades": 1.5}]}, {"of": "From the adsorbed complex over the saddle. The molecule can desorb instead, so this doesn't rank gases by how readily they react.", "rates": [{"celsius": 300, "log10_per_second": {"r²SCAN+rVV10": 9.9, "HSE06-D3(BJ)": 10.1, "rev-vdW-DF2": 9.8, "RPBE": null, "ωB97M-V on a cluster": 9.7}, "spread_in_decades": 0.4}, {"celsius": 400, "log10_per_second": {"r²SCAN+rVV10": 10.2, "HSE06-D3(BJ)": 10.3, "rev-vdW-DF2": 10.1, "RPBE": null, "ωB97M-V on a cluster": 10.0}, "spread_in_decades": 0.3}, {"celsius": 500, "log10_per_second": {"r²SCAN+rVV10": 10.4, "HSE06-D3(BJ)": 10.5, "rev-vdW-DF2": 10.3, "RPBE": null, "ωB97M-V on a cluster": 10.3}, "spread_in_decades": 0.2}]}, {"of": "Backwards from the path's end over the saddle.", "rates": [{"celsius": 300, "log10_per_second": {"r²SCAN+rVV10": -6.8, "HSE06-D3(BJ)": -6.9, "rev-vdW-DF2": -5.1, "RPBE": -4.4, "ωB97M-V on a cluster": -6.9}, "spread_in_decades": 1.8}, {"celsius": 400, "log10_per_second": {"r²SCAN+rVV10": -3.9, "HSE06-D3(BJ)": -4.0, "rev-vdW-DF2": -2.5, "RPBE": -1.8, "ωB97M-V on a cluster": -4.0}, "spread_in_decades": 1.5}, {"celsius": 500, "log10_per_second": {"r²SCAN+rVV10": -1.8, "HSE06-D3(BJ)": -1.9, "rev-vdW-DF2": -0.5, "RPBE": 0.0, "ωB97M-V on a cluster": -1.9}, "spread_in_decades": 1.4}]}]}, "notes": ["HSE06-D3(BJ)'s values, and those on a cluster that build on them, are less sure, since the program warned of the adsorbed complex (dispersion reference change)."], "states": {"about": "All of these are r²SCAN+rVV10's, unless a key names another method. An atom's number is its place in the cell, and a bonded neighbour is any atom within about 1.3 times the sum of the covalent radii, which at a saddle can be a mere contact. Energies count from the surface before the step, with any arriving gas far away. An imaginary wavenumber is from DFT's curvature along a direction that the optimiser's model gave, so its size is a lower limit. Stiff vibrations are the harmonic ones above 1300 cm⁻¹, of the atoms around the reacting bonds alone. Bader's charges are left out where their basins were doubtful, and on a slab with covalent bonds between like atoms, where their signs can mislead. Löwdin's are on another scale, and are too positive by the electrons that their orbitals miss, as their mean shows. A slab's gap and edges are those of the whole thin slab at its k-points, surface states and underside included, so they aren't the material's own. Those points omit Γ, so they can overstate even the slab's gap, and serve only to compare states. Where a molecule has no bound empty level, its LUMO is a state of its box. The dipole is the whole cell's, and is positive where its positive end is on top.", "in_order": [{"state": "the surface before the step", "is": "a minimum", "bonded_neighbours_Å": {"Si11": "Si12 2.30, Ge23 2.38, Ge27 2.39", "Si12": "Si11 2.30, Ge24 2.43, Ge28 2.43"}, "loewdin_charges_e": {"Si11": 0.24, "Si12": -0.09, "mean of all atoms": 0.03}, "gap_eV": {"r²SCAN+rVV10": 1.18, "HSE06-D3(BJ)": 1.54}, "band_edges_from_the_vacuum_eV": {"r²SCAN+rVV10": {"highest_filled": -5.04, "lowest_empty": -3.86}, "HSE06-D3(BJ)": {"highest_filled": -5.2, "lowest_empty": -3.66}}, "dipole_e_Å": 0.13}, {"state": "the arriving gas", "is": "a molecule of SiHCl₃", "lengths_Å": {"Si159–Cl160": 2.03}, "stiff_vibrations_per_cm": [2303], "bonded_neighbours_Å": {"Si159": "H163 1.47, Cl162 2.03, Cl160 2.03, Cl161 2.03", "Cl160": "Si159 2.03"}, "loewdin_charges_e": {"Si159": 1.09, "Cl160": -0.22, "mean of all atoms": 0.07}, "homo_lumo_gap_eV": {"r²SCAN+rVV10": 7.45, "HSE06-D3(BJ)": 8.21}}, {"state": "the adsorbed complex", "is": "a minimum off the path, the lowest that was found with the gas whole, which may lie at another site", "energy_eV": -0.39, "lengths_Å": {"Si159–Cl160": 2.04, "Cl160–Si11": 3.49, "Si159–Si11": 3.97}, "stiff_vibrations_per_cm": [2290], "bonded_neighbours_Å": {"Si11": "Si12 2.31, Ge23 2.38, Ge27 2.39", "Si159": "H163 1.47, Cl161 2.03, Cl162 2.03, Cl160 2.04", "Cl160": "Si159 2.04"}, "loewdin_charges_e": {"Si11": 0.24, "Si159": 1.06, "Cl160": -0.2, "mean of all atoms": 0.03}, "gap_eV": {"r²SCAN+rVV10": 1.22, "HSE06-D3(BJ)": 1.59}, "dipole_e_Å": 0.16}, {"state": "the path's start", "is": "a minimum", "energy_eV": -0.34, "lengths_Å": {"Si159–Si12": 4.04, "Cl160–Si11": 3.15, "Si159–Cl160": 2.05}}, {"state": "the saddle", "is": "a saddle", "energy_eV": -0.16, "lengths_Å": {"Si159–Si12": 3.1, "Cl160–Si11": 2.43, "Si159–Cl160": 2.16}, "angles_deg": {"Cl160–Si159–Si12": 81, "Si159–Cl160–Si11": 104}, "imaginary_wavenumber_per_cm": 102, "stiff_vibrations_per_cm": [2316], "bonded_neighbours_Å": {"Si11": "Si12 2.36, Ge23 2.39, Ge27 2.40, Cl160 2.43", "Si12": "Si11 2.36, Ge24 2.43, Ge28 2.43", "Si159": "H163 1.46, Cl162 2.03, Cl161 2.07, Cl160 2.16", "Cl160": "Si159 2.16, Si11 2.43"}, "loewdin_charges_e": {"Si11": 0.3, "Si12": -0.16, "Si159": 0.99, "Cl160": -0.08, "mean of all atoms": 0.03}, "gap_eV": {"r²SCAN+rVV10": 1.69, "HSE06-D3(BJ)": 2.1}, "dipole_e_Å": 0.14}, {"state": "the path's end", "is": "a minimum", "energy_eV": -2.38, "lengths_Å": {"Si159–Si12": 2.34, "Cl160–Si11": 2.08, "Si159–Cl160": 4.42}, "stiff_vibrations_per_cm": [2205], "bonded_neighbours_Å": {"Si11": "Cl160 2.08, Ge23 2.41, Ge27 2.41, Si12 2.42", "Si12": "Si159 2.34, Si11 2.42, Ge24 2.40, Ge28 2.41", "Si159": "H163 1.48, Cl161 2.05, Cl162 2.07, Si12 2.34", "Cl160": "Si11 2.08"}, "loewdin_charges_e": {"Si11": 0.42, "Si12": 0.0, "Si159": 0.8, "Cl160": -0.23, "mean of all atoms": 0.03}, "gap_eV": {"r²SCAN+rVV10": 1.83, "HSE06-D3(BJ)": 2.24}, "dipole_e_Å": -0.09}]}, "structures": {"about": "Positions in Å of the reacting groups and the atoms that hold them, with the vacuum along +z. The slab is periodic in its plane, so two bonded atoms may be printed a cell apart. The minima and saddles are r²SCAN+rVV10's.", "the path's start": "Si11 9.04 7.95 14.83; Si12 11.27 7.97 15.49; Ge23 8.04 5.92 14.08; Ge24 11.78 6.03 14.11; Ge27 8.07 9.96 13.98; Ge28 11.74 9.84 14.01; Si159 8.99 7.90 18.84; Cl160 7.42 8.11 17.53; Cl161 8.27 8.15 20.71; Cl162 9.77 6.04 18.64; H163 10.00 8.92 18.54", "the saddle": "Si11 8.94 7.95 14.95; Si12 11.24 7.96 15.48; Ge23 8.04 5.92 14.07; Ge24 11.80 6.03 14.11; Ge27 8.07 9.96 13.97; Ge28 11.75 9.83 14.02; Si159 10.11 8.10 18.36; Cl160 8.25 8.13 17.27; Cl161 9.26 8.39 20.22; Cl162 10.88 6.22 18.48; H163 10.94 9.29 18.20", "the path's end": "Si11 8.72 7.96 15.23; Si12 11.14 7.94 15.23; Ge23 8.06 5.96 14.06; Ge24 11.79 5.96 14.05; Ge27 8.08 9.93 13.99; Ge28 11.75 9.90 13.96; Si159 12.33 8.10 17.24; Cl160 7.92 8.02 17.15; Cl161 11.17 8.29 18.92; Cl162 13.52 6.42 17.44; H163 13.27 9.25 17.23"}, "run_times": ["relaxations with the learned potential PET-MAD and D3(BJ) (158 atoms): 62 s on 8 vCPUs (Intel Xeon).", "search for the step's paths with the learned potential PET-MAD and D3(BJ) (163 atoms): 4,274 s on 16 vCPUs (AMD EPYC).", "r²SCAN+rVV10 relaxation in our DFT code, with the learned potential PET-MAD choosing the steps, 7 runs (158 to 163 atoms): 93 to 285 s each on 16 vCPUs (AMD EPYC, Intel Xeon).", "r²SCAN+rVV10 single point in our DFT code, with a search for lower electronic states, 10 runs (158 to 163 atoms): 225 to 645 s each on 16 vCPUs (AMD EPYC, AMD EPYC 9755).", "r²SCAN+rVV10 relaxation of a molecule in our DFT code, with the learned potential PET-MAD choosing the steps (5 atoms): 15 s on 8 vCPUs (AMD EPYC).", "r²SCAN+rVV10 single point of a molecule in our DFT code, with a search for lower electronic states (5 atoms): 18 s on 8 vCPUs (AMD EPYC).", "r²SCAN+rVV10 search for saddles and their ends in our DFT code, with the learned potential PET-MAD choosing the steps (163 atoms): 2,016 s on 16 vCPUs (AMD EPYC).", "search for the lowest product with the learned potential PET-MAD and D3(BJ) (163 atoms): 225 s on 16 vCPUs (Intel Xeon).", "rev-vdW-DF2 single point in our DFT code, with a search for lower electronic states, 2 runs (158 to 163 atoms): 279 to 345 s each on 16 vCPUs (AMD EPYC, AMD EPYC 9755).", "RPBE single point in our DFT code, with a search for lower electronic states, 2 runs (158 to 163 atoms): 184 to 326 s each on 16 vCPUs (AMD EPYC, AMD EPYC 9755).", "HSE06-D3(BJ) single point in our DFT code, with a search for lower electronic states (163 atoms): 41 s on one H100.", "ωB97M-V single point in our DFT code, with a search for lower electronic states (163 atoms): 116 s on one H100.", "rev-vdW-DF2 single point of a molecule in our DFT code, with a search for lower electronic states (5 atoms): 12 s on 8 vCPUs (AMD EPYC).", "RPBE single point of a molecule in our DFT code, with a search for lower electronic states (5 atoms): 7 s on 8 vCPUs (AMD EPYC).", "HSE06-D3(BJ) single point of a molecule in our DFT code, with a search for lower electronic states (5 atoms): 16 s on 8 vCPUs (AMD EPYC).", "HSE06-D3(BJ) single point in our DFT code, with a search for lower electronic states (158 atoms): 37 s on one H200.", "rev-vdW-DF2 single points on 3 structures in our DFT code, with a search for lower electronic states (163 atoms): 639 s on 16 vCPUs (AMD EPYC).", "RPBE single points on 3 structures in our DFT code, with a search for lower electronic states (163 atoms): 593 s on 16 vCPUs (AMD EPYC).", "HSE06-D3(BJ) single points on 3 structures in our DFT code, with a search for lower electronic states (163 atoms): 107 s on one H200.", "r²SCAN+rVV10 force constants by finite differences in our DFT code, 4 runs (158 to 163 atoms): 1,243 to 2,229 s each on 16 vCPUs (AMD EPYC, Intel Xeon).", "r²SCAN+rVV10 force constants by finite differences in our DFT code (5 atoms): 65 s on 8 vCPUs (AMD EPYC).", "single points of a molecule or a capped cluster in HSE06-D3(BJ), ωB97M-V, r²SCAN+rVV10, in a triple-zeta basis, in our DFT code, 2 runs (5 to 21 atoms): 5 to 48 s each on 8 vCPUs (AMD EPYC).", "single points of a molecule or a capped cluster in HSE06-D3(BJ), ωB97M-V, r²SCAN+rVV10, in a triple-zeta basis, in our DFT code, 3 runs (26 atoms): 39 to 170 s each on 16 vCPUs (AMD EPYC, Intel Xeon)."]}